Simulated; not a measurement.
{"material": "amorphous Ta₀.₉Lu₀.₁O₂.₄ on GaN", "family": "amorphous insulators on GaN and silicon carbide", "design": {"channel": "GaN", "host": "Ta", "guest": "Lu", "share": 0.1, "nitrogen": 0}, "what": "one periodic stack of amorphous Ta₀.₉Lu₀.₁O₂.₄ and GaN(0001), with two interfaces", "formula": "Ga120Lu3Ta27H18N120O81", "method": "Quenched from the melt with the learned potential PET-MAD, and partly relaxed in r²SCAN with the channel's inner planes held. The barriers use this stack's line-up, HSE06 edges for the channel, and dielectric-dependent PBE0 edges for the vibrating glass. The channel is two mirrored halves, whose backs are capped with hydrogen and face each other across a gap.", "check_against_measurements": {"summary": "Barriers for holes were compared with 18 photoemission values from three groups, mostly of simple oxides on GaN. A change of insulator within one group's values was 0.63 eV off, against 1.03 eV for predicting no change, but among the metal oxides alone it was hardly better than predicting no change. Barriers for electrons failed the same check (1.6 eV off, no better than no change), and oxynitrides, the interface's own dipole and the other properties are unchecked.", "properties": {"barrier for holes": {"bar": "missed, with an error in a change of 0.63 eV, where 0.5 was allowed and predicting no change gives 1.03", "least_change_taken_as_resolved": "0.65 eV"}}, "failed": {"barrier for electrons": "an error in a change of 1.63 eV, against a bar of 0.50 and 1.60 for predicting no change"}}, "known_limit": "Against 12 measured cases on GaN and SiC, ten of this method's conduction edges were within about 0.8 eV, as often high as low. MgO's was about 3 eV too low, and that of an oxide of Al and Ti 1.5 eV too high. So a change in the barrier for electrons between insulators was no better than predicting none.", "caveats": ["By our own rule, a cell is partly crystallised if its cations' strongest Bragg peak is over half a perfect crystal's. Glassy ones have 0.15 to 0.4 of it, and some lie between.", "The hybrid's gaps of these glasses can miss those of real films by about 2 eV either way. Silica's is 9.9 eV against a measured 8.9 (Afanas'ev and Stesmans, 2000), and MgO's barriers on GaN are 2.3 eV for holes and 0.1 for electrons, against a measured 1.2 and 2.8 (Supardan and colleagues, 2019)."], "against_photoemission": "This very pair wasn't compared. In the check's Ta₂O₅ on GaN, the insulator's conduction edge over the channel's valence edge is 0.78 eV above one group's measured value, and the barrier for holes is 0.44 eV above one group's measured value. This design may miss by another amount.", "quench_ps": 13.8, "partly_crystallised": false, "strongest_bragg_peak_of_the_cations": 0.324, "barriers_ev": {"electrons": 0.693, "holes": 1.802}, "r2scan_gap_at_one_k_point_ev": 2.377, "largest_force_left_ev_angstrom": 0.085, "structure_from_learned_potential": {"lattice_angstrom": [[9.567, 5.524, 0.0], [-9.567, 5.524, 0.0], [0.0, 0.0, 47.056]], "sites_fractional": [["Ga", 0.9914, 0.5008, 0.5975], ["Ga", 0.1623, 0.8321, 0.5988], ["Ga", 0.0062, 0.0079, 0.5982], ["Ga", 0.1671, 0.3376, 0.594], ["Ga", 0.3321, 0.6702, 0.5963], ["Ga", 0.3321, 0.1652, 0.5918], ["Ga", 0.498, 0.5006, 0.5991], ["Ga", 0.6651, 0.8335, 0.5937], ["Ga", 0.494, 0.9992, 0.5959], ["Ga", 0.6598, 0.3321, 0.5963], ["Ga", 0.8294, 0.6682, 0.596], ["Ga", 0.8304, 0.169, 0.5967], ["N", 0.1603, 0.6649, 0.5837], ["N", 0.3256, 0.9934, 0.5816], ["N", 0.1658, 0.1697, 0.5809], ["N", 0.3349, 0.5058, 0.5828], ["N", 0.4984, 0.8357, 0.582], ["N", 0.4983, 0.336, 0.5819], ["N", 0.6636, 0.6654, 0.5824], ["N", 0.8367, 0.0046, 0.5839], ["N", 0.6627, 0.1653, 0.5826], ["N", 0.8267, 0.4995, 0.5826], ["N", 0.9992, 0.8374, 0.584], ["N", 0.9971, 0.3367, 0.5833], ["Ga", 0.1655, 0.6665, 0.5419], ["Ga", 0.3319, 0.9978, 0.5407], ["Ga", 0.1658, 0.1665, 0.5403], ["Ga", 0.3349, 0.5015, 0.5415], ["Ga", 0.4994, 0.8337, 0.5409], ["Ga", 0.5009, 0.335, 0.5409], ["Ga", 0.666, 0.6653, 0.5412], ["Ga", 0.835, 0.0013, 0.5417], ["Ga", 0.666, 0.1664, 0.5413], ["Ga", 0.8325, 0.4998, 0.5413], ["Ga", 0.0007, 0.8345, 0.542], ["Ga", 0.9994, 0.3343, 0.5414], ["N", 0.0, 0.5, 0.5275], ["N", 0.1667, 0.8333, 0.5275], ["N", 0.0, 0.0, 0.5275], ["N", 0.1667, 0.3333, 0.5275], ["N", 0.3333, 0.6667, 0.5275], ["N", 0.3333, 0.1667, 0.5275], ["N", 0.5, 0.5, 0.5275], ["N", 0.6667, 0.8333, 0.5275], ["N", 0.5, 0.0, 0.5275], ["N", 0.6667, 0.3333, 0.5275], ["N", 0.8333, 0.6667, 0.5275], ["N", 0.8333, 0.1667, 0.5275], ["Ga", 0.0, 0.5, 0.4859], ["Ga", 0.1667, 0.8333, 0.4859], ["Ga", 0.0, 0.0, 0.4859], ["Ga", 0.1667, 0.3333, 0.4859], ["Ga", 0.3333, 0.6667, 0.4859], ["Ga", 0.3333, 0.1667, 0.4859], ["Ga", 0.5, 0.5, 0.4859], ["Ga", 0.6667, 0.8333, 0.4859], ["Ga", 0.5, 0.0, 0.4859], ["Ga", 0.6667, 0.3333, 0.4859], ["Ga", 0.8333, 0.6667, 0.4859], ["Ga", 0.8333, 0.1667, 0.4859], ["N", 0.1667, 0.6667, 0.4723], ["N", 0.3333, 1.0, 0.4723], ["N", 0.1667, 0.1667, 0.4723], ["N", 0.3333, 0.5, 0.4723], ["N", 0.5, 0.8333, 0.4723], ["N", 0.5, 0.3333, 0.4723], ["N", 0.6667, 0.6667, 0.4723], ["N", 0.8333, 1.0, 0.4723], ["N", 0.6667, 0.1667, 0.4723], ["N", 0.8333, 0.5, 0.4723], ["N", 0.0, 0.8333, 0.4723], ["N", 1.0, 0.3333, 0.4723], ["Ga", 0.1667, 0.6667, 0.4307], ["Ga", 0.3333, 1.0, 0.4307], ["Ga", 0.1667, 0.1667, 0.4307], ["Ga", 0.3333, 0.5, 0.4307], ["Ga", 0.5, 0.8333, 0.4307], ["Ga", 0.5, 0.3333, 0.4307], ["Ga", 0.6667, 0.6667, 0.4307], ["Ga", 0.8333, 1.0, 0.4307], ["Ga", 0.6667, 0.1667, 0.4307], ["Ga", 0.8333, 0.5, 0.4307], ["Ga", 0.0, 0.8333, 0.4307], ["Ga", 1.0, 0.3333, 0.4307], ["N", 0.0, 0.5, 0.4171], ["N", 0.1667, 0.8333, 0.4171], ["N", 0.0, 0.0, 0.4171], ["N", 0.1667, 0.3333, 0.4171], ["N", 0.3333, 0.6667, 0.4171], ["N", 0.3333, 0.1667, 0.4171], ["N", 0.5, 0.5, 0.4171], ["N", 0.6667, 0.8333, 0.4171], ["N", 0.5, 0.0, 0.4171], ["N", 0.6667, 0.3333, 0.4171], ["N", 0.8333, 0.6667, 0.4171], ["N", 0.8333, 0.1667, 0.4171], ["Ga", 0.0, 0.5, 0.3755], ["Ga", 0.1667, 0.8333, 0.3755], ["Ga", 0.0, 0.0, 0.3755], ["Ga", 0.1667, 0.3333, 0.3755], ["Ga", 0.3333, 0.6667, 0.3755], ["Ga", 0.3333, 0.1667, 0.3755], ["Ga", 0.5, 0.5, 0.3755], ["Ga", 0.6667, 0.8333, 0.3755], ["Ga", 0.5, 0.0, 0.3755], ["Ga", 0.6667, 0.3333, 0.3755], ["Ga", 0.8333, 0.6667, 0.3755], ["Ga", 0.8333, 0.1667, 0.3755], ["N", 0.1667, 0.6667, 0.3619], ["N", 0.3333, 1.0, 0.3619], ["N", 0.1667, 0.1667, 0.3619], ["N", 0.3333, 0.5, 0.3619], ["N", 0.5, 0.8333, 0.3619], ["N", 0.5, 0.3333, 0.3619], ["N", 0.6667, 0.6667, 0.3619], ["N", 0.8333, 1.0, 0.3619], ["N", 0.6667, 0.1667, 0.3619], ["N", 0.8333, 0.5, 0.3619], ["N", 0.0, 0.8333, 0.3619], ["N", 1.0, 0.3333, 0.3619], ["H", 0.3333, 1.0, 0.3402], ["H", 0.1667, 0.1667, 0.3402], ["H", 0.3333, 0.5, 0.3402], ["H", 0.5, 0.8333, 0.3402], ["H", 0.6667, 0.6667, 0.3402], ["H", 0.6667, 0.1667, 0.3402], ["H", 0.8333, 0.5, 0.3402], ["H", 0.0, 0.8333, 0.3402], ["H", 1.0, 0.3333, 0.3402], ["Ga", 0.0007, 0.5018, 0.0013], ["Ga", 0.1657, 0.8341, 0.9993], ["Ga", 0.0001, 0.0002, 0.9995], ["Ga", 0.1694, 0.3374, 0.0016], ["Ga", 0.3364, 0.672, 0.0002], ["Ga", 0.3317, 0.1674, 0.9978], ["Ga", 0.5019, 0.5009, 0.0002], ["Ga", 0.6671, 0.8354, 0.0013], ["Ga", 0.5007, 0.0044, 0.0004], ["Ga", 0.665, 0.3321, 0.9995], ["Ga", 0.8326, 0.6683, 0.0007], ["Ga", 0.8379, 0.1731, 0.0008], ["N", 0.168, 0.6697, 0.0135], ["N", 0.332, 0.0001, 0.013], ["N", 0.1655, 0.1674, 0.0132], ["N", 0.3378, 0.5052, 0.0135], ["N", 0.5034, 0.8392, 0.0143], ["N", 0.499, 0.3332, 0.0131], ["N", 0.6673, 0.6688, 0.0143], ["N", 0.8346, 0.0034, 0.0129], ["N", 0.6685, 0.1679, 0.0141], ["N", 0.8313, 0.5008, 0.0131], ["N", 0.9998, 0.8334, 0.014], ["N", 0.002, 0.336, 0.0151], ["Ga", 0.1671, 0.6676, 0.055], ["Ga", 0.333, 0.0, 0.0546], ["Ga", 0.1668, 0.1663, 0.0547], ["Ga", 0.3344, 0.5012, 0.0551], ["Ga", 0.5005, 0.8344, 0.0553], ["Ga", 0.4996, 0.3328, 0.0546], ["Ga", 0.6668, 0.6668, 0.0554], ["Ga", 0.8339, 0.0007, 0.0549], ["Ga", 0.6669, 0.1667, 0.0552], ["Ga", 0.8327, 0.4999, 0.0549], ["Ga", 0.0003, 0.8334, 0.0551], ["Ga", 0.0002, 0.3335, 0.0558], ["N", 0.0, 0.5, 0.0688], ["N", 0.1667, 0.8333, 0.0688], ["N", 0.0, 0.0, 0.0688], ["N", 0.1667, 0.3333, 0.0688], ["N", 0.3333, 0.6667, 0.0688], ["N", 0.3333, 0.1667, 0.0688], ["N", 0.5, 0.5, 0.0688], ["N", 0.6667, 0.8333, 0.0688], ["N", 0.5, 0.0, 0.0688], ["N", 0.6667, 0.3333, 0.0688], ["N", 0.8333, 0.6667, 0.0688], ["N", 0.8333, 0.1667, 0.0688], ["Ga", 0.0, 0.5, 0.1104], ["Ga", 0.1667, 0.8333, 0.1104], ["Ga", 0.0, 0.0, 0.1104], ["Ga", 0.1667, 0.3333, 0.1104], ["Ga", 0.3333, 0.6667, 0.1104], ["Ga", 0.3333, 0.1667, 0.1104], ["Ga", 0.5, 0.5, 0.1104], ["Ga", 0.6667, 0.8333, 0.1104], ["Ga", 0.5, 0.0, 0.1104], ["Ga", 0.6667, 0.3333, 0.1104], ["Ga", 0.8333, 0.6667, 0.1104], ["Ga", 0.8333, 0.1667, 0.1104], ["N", 0.1667, 0.6667, 0.124], ["N", 0.3333, 1.0, 0.124], ["N", 0.1667, 0.1667, 0.124], ["N", 0.3333, 0.5, 0.124], ["N", 0.5, 0.8333, 0.124], ["N", 0.5, 0.3333, 0.124], ["N", 0.6667, 0.6667, 0.124], ["N", 0.8333, 1.0, 0.124], ["N", 0.6667, 0.1667, 0.124], ["N", 0.8333, 0.5, 0.124], ["N", 0.0, 0.8333, 0.124], ["N", 1.0, 0.3333, 0.124], ["Ga", 0.1667, 0.6667, 0.1656], ["Ga", 0.3333, 1.0, 0.1656], ["Ga", 0.1667, 0.1667, 0.1656], ["Ga", 0.3333, 0.5, 0.1656], ["Ga", 0.5, 0.8333, 0.1656], ["Ga", 0.5, 0.3333, 0.1656], ["Ga", 0.6667, 0.6667, 0.1656], ["Ga", 0.8333, 1.0, 0.1656], ["Ga", 0.6667, 0.1667, 0.1656], ["Ga", 0.8333, 0.5, 0.1656], ["Ga", 0.0, 0.8333, 0.1656], ["Ga", 1.0, 0.3333, 0.1656], ["N", 0.0, 0.5, 0.1792], ["N", 0.1667, 0.8333, 0.1792], ["N", 0.0, 0.0, 0.1792], ["N", 0.1667, 0.3333, 0.1792], ["N", 0.3333, 0.6667, 0.1792], ["N", 0.3333, 0.1667, 0.1792], ["N", 0.5, 0.5, 0.1792], ["N", 0.6667, 0.8333, 0.1792], ["N", 0.5, 0.0, 0.1792], ["N", 0.6667, 0.3333, 0.1792], ["N", 0.8333, 0.6667, 0.1792], ["N", 0.8333, 0.1667, 0.1792], ["Ga", 0.0, 0.5, 0.2208], ["Ga", 0.1667, 0.8333, 0.2208], ["Ga", 0.0, 0.0, 0.2208], ["Ga", 0.1667, 0.3333, 0.2208], ["Ga", 0.3333, 0.6667, 0.2208], ["Ga", 0.3333, 0.1667, 0.2208], ["Ga", 0.5, 0.5, 0.2208], ["Ga", 0.6667, 0.8333, 0.2208], ["Ga", 0.5, 0.0, 0.2208], ["Ga", 0.6667, 0.3333, 0.2208], ["Ga", 0.8333, 0.6667, 0.2208], ["Ga", 0.8333, 0.1667, 0.2208], ["N", 0.1667, 0.6667, 0.2344], ["N", 0.3333, 1.0, 0.2344], ["N", 0.1667, 0.1667, 0.2344], ["N", 0.3333, 0.5, 0.2344], ["N", 0.5, 0.8333, 0.2344], ["N", 0.5, 0.3333, 0.2344], ["N", 0.6667, 0.6667, 0.2344], ["N", 0.8333, 1.0, 0.2344], ["N", 0.6667, 0.1667, 0.2344], ["N", 0.8333, 0.5, 0.2344], ["N", 0.0, 0.8333, 0.2344], ["N", 1.0, 0.3333, 0.2344], ["H", 0.3333, 1.0, 0.2561], ["H", 0.1667, 0.1667, 0.2561], ["H", 0.3333, 0.5, 0.2561], ["H", 0.5, 0.8333, 0.2561], ["H", 0.6667, 0.6667, 0.2561], ["H", 0.6667, 0.1667, 0.2561], ["H", 0.8333, 0.5, 0.2561], ["H", 0.0, 0.8333, 0.2561], ["H", 1.0, 0.3333, 0.2561], ["O", 0.1839, 0.3322, 0.6326], ["O", 0.9042, 0.1265, 0.8321], ["O", 0.3373, 0.9819, 0.6803], ["Ta", 0.4744, 0.145, 0.6613], ["O", 0.6839, 0.4015, 0.7692], ["Ta", 0.2165, 0.2092, 0.6532], ["O", 0.7582, 0.2872, 0.8146], ["O", 0.2461, 0.7696, 0.8207], ["O", 0.8165, 0.7846, 0.9121], ["O", 0.3649, 0.7229, 0.9628], ["O", 0.5904, 0.4399, 0.7158], ["O", 0.3348, 0.1597, 0.6309], ["Ta", 0.6763, 0.4023, 0.8086], ["O", 0.9704, 0.8261, 0.6854], ["O", 0.3343, 0.703, 0.6347], ["O", 0.9503, 0.262, 0.7801], ["Ta", 0.3156, 0.3786, 0.8222], ["Ta", 0.1709, 0.4982, 0.6937], ["O", 0.5372, 0.523, 0.9613], ["O", 0.8405, 0.5169, 0.6877], ["O", 0.0061, 0.489, 0.963], ["O", 0.5215, 0.4512, 0.8064], ["O", 0.979, 0.9618, 0.9611], ["O", 0.024, 0.5052, 0.8036], ["O", 0.6476, 0.2105, 0.6821], ["O", 0.4991, 0.4938, 0.637], ["O", 0.3551, 0.87, 0.9146], ["O", 0.2246, 0.1832, 0.8131], ["Ta", 0.0402, 0.3723, 0.9398], ["O", 0.1114, 0.5132, 0.9098], ["O", 0.646, 0.3039, 0.6354], ["O", 0.1296, 0.4499, 0.7329], ["O", 0.9418, 0.13, 0.7262], ["O", 0.5123, 0.0195, 0.96], ["Ta", 0.0485, 0.6658, 0.8185], ["O", 0.941, 0.4944, 0.6367], ["O", 0.3657, 0.2275, 0.8977], ["O", 0.6557, 0.8161, 0.9612], ["O", 0.1242, 0.6532, 0.6795], ["O", 0.0157, 0.6571, 0.8582], ["Lu", 0.4899, 0.4863, 0.68], ["O", 0.8581, 0.6481, 0.7438], ["O", 0.3707, 0.6595, 0.8667], ["O", 0.9568, 0.9699, 0.7928], ["O", 0.8573, 0.3387, 0.915], ["O", 0.4554, 0.9972, 0.6342], ["Ta", 0.4809, 0.8519, 0.9353], ["O", 0.9762, 0.8943, 0.847], ["Ta", 0.9986, 0.8371, 0.9376], ["O", 0.7163, 0.7258, 0.7815], ["Ta", 0.9602, 0.514, 0.8909], ["O", 0.6645, 0.2989, 0.9614], ["O", 0.5713, 0.5188, 0.9019], ["O", 0.0417, 0.7802, 0.7889], ["O", 0.9783, 0.364, 0.6832], ["O", 0.1357, 0.8311, 0.9598], ["O", 0.8225, 0.5758, 0.8185], ["Lu", 0.3569, 0.0629, 0.9271], ["O", 0.0211, 0.2023, 0.918], ["O", 0.8271, 0.1985, 0.6358], ["O", 0.5683, 0.8285, 0.817], ["O", 0.3865, 0.5697, 0.8079], ["Ta", 0.9394, 0.3114, 0.8227], ["O", 0.9797, 0.6788, 0.91], ["O", 0.1288, 0.9985, 0.9129], ["O", 0.5642, 0.3091, 0.8455], ["O", 0.2622, 0.4018, 0.6831], ["O", 0.5206, 0.9021, 0.6773], ["Ta", 0.9546, 0.2872, 0.7418], ["O", 0.662, 0.8276, 0.6322], ["Ta", 0.6529, 0.8529, 0.67], ["O", 0.3357, 0.6733, 0.6926], ["O", 0.3965, 0.4212, 0.8583], ["Ta", 0.7537, 0.4678, 0.7287], ["Ta", 0.66, 0.6752, 0.9395], ["O", 0.7627, 0.475, 0.8832], ["Ta", 0.7048, 0.1913, 0.9363], ["O", 0.4034, 0.2594, 0.6759], ["Lu", 0.844, 0.7104, 0.8718], ["Ta", 0.4149, 0.5455, 0.8901], ["Ta", 0.9691, 0.6804, 0.6626], ["Ta", 0.0309, 0.0591, 0.828], ["O", 0.6561, 0.0128, 0.9209], ["O", 0.5805, 0.2123, 0.9069], ["O", 0.5149, 0.705, 0.9158], ["Ta", 0.974, 0.9885, 0.7021], ["O", 0.6574, 0.6715, 0.8477], ["O", 0.1457, 0.3696, 0.8252], ["O", 0.0606, 0.0521, 0.6366], ["O", 0.322, 0.1552, 0.9601], ["O", 0.142, 0.1282, 0.6908], ["O", 0.8574, 0.2057, 0.9609], ["Ta", 0.561, 0.3424, 0.8838], ["Ta", 0.1647, 0.1858, 0.9021], ["O", 0.8326, 0.9933, 0.6807], ["O", 0.6229, 0.7009, 0.6904], ["Ta", 0.8158, 0.3256, 0.6593], ["O", 0.4691, 0.9612, 0.857], ["O", 0.1697, 0.3635, 0.9632], ["Ta", 0.4135, 0.805, 0.8395], ["O", 0.9531, 0.3948, 0.8583], ["O", 0.8145, 0.3266, 0.7323], ["O", 0.8508, 0.6796, 0.635], ["O", 0.1208, 0.1643, 0.865], ["Ta", 0.5878, 0.666, 0.8121], ["O", 0.146, 0.8007, 0.639], ["Ta", 0.3196, 0.8055, 0.6646], ["O", 0.9821, 0.9235, 0.7388], ["O", 0.272, 0.4008, 0.9083], ["O", 0.8231, 0.6832, 0.9602], ["Ta", 0.9078, 0.8065, 0.7698]]}, "structure_after_r2scan": {"lattice_angstrom": [[9.567, 5.524, 0.0], [-9.567, 5.524, 0.0], [0.0, 0.0, 47.056]], "sites_fractional": [["Ga", 0.9936, 0.4994, 0.5971], ["Ga", 0.1641, 0.8306, 0.5985], ["Ga", 0.008, 0.0067, 0.5983], ["Ga", 0.169, 0.336, 0.5942], ["Ga", 0.3341, 0.6691, 0.5958], ["Ga", 0.3341, 0.1642, 0.5919], ["Ga", 0.4994, 0.4991, 0.599], ["Ga", 0.6672, 0.8325, 0.5938], ["Ga", 0.4964, 0.9983, 0.5957], ["Ga", 0.6623, 0.3312, 0.5964], ["Ga", 0.8311, 0.6668, 0.5962], ["Ga", 0.832, 0.1675, 0.5964], ["N", 0.1623, 0.6641, 0.5835], ["N", 0.3276, 0.9925, 0.5817], ["N", 0.1679, 0.1685, 0.581], ["N", 0.3363, 0.5043, 0.5828], ["N", 0.5009, 0.835, 0.582], ["N", 0.5004, 0.3348, 0.582], ["N", 0.6654, 0.6642, 0.5825], ["N", 0.8387, 0.0036, 0.5839], ["N", 0.6647, 0.1648, 0.5826], ["N", 0.8288, 0.4986, 0.5826], ["N", 0.0009, 0.8363, 0.5841], ["N", 0.9992, 0.3355, 0.5833], ["Ga", 0.1658, 0.6664, 0.5417], ["Ga", 0.332, 0.9978, 0.5407], ["Ga", 0.1661, 0.1664, 0.5404], ["Ga", 0.3349, 0.5011, 0.5414], ["Ga", 0.4999, 0.8337, 0.5408], ["Ga", 0.5011, 0.335, 0.541], ["Ga", 0.6662, 0.6651, 0.5413], ["Ga", 0.8352, 0.0012, 0.5416], ["Ga", 0.6663, 0.1665, 0.5412], ["Ga", 0.8325, 0.4997, 0.5413], ["Ga", 0.0008, 0.8343, 0.542], ["Ga", 0.9998, 0.3341, 0.5414], ["N", 0.0, 0.5, 0.5275], ["N", 0.1667, 0.8333, 0.5275], ["N", 0.0, 0.0, 0.5275], ["N", 0.1667, 0.3333, 0.5275], ["N", 0.3333, 0.6667, 0.5275], ["N", 0.3333, 0.1667, 0.5275], ["N", 0.5, 0.5, 0.5275], ["N", 0.6667, 0.8333, 0.5275], ["N", 0.5, 0.0, 0.5275], ["N", 0.6667, 0.3333, 0.5275], ["N", 0.8333, 0.6667, 0.5275], ["N", 0.8333, 0.1667, 0.5275], ["Ga", 0.0, 0.5, 0.4859], ["Ga", 0.1667, 0.8333, 0.4859], ["Ga", 0.0, 0.0, 0.4859], ["Ga", 0.1667, 0.3333, 0.4859], ["Ga", 0.3333, 0.6667, 0.4859], ["Ga", 0.3333, 0.1667, 0.4859], ["Ga", 0.5, 0.5, 0.4859], ["Ga", 0.6667, 0.8333, 0.4859], ["Ga", 0.5, 0.0, 0.4859], ["Ga", 0.6667, 0.3333, 0.4859], ["Ga", 0.8333, 0.6667, 0.4859], ["Ga", 0.8333, 0.1667, 0.4859], ["N", 0.1667, 0.6667, 0.4723], ["N", 0.3333, 1.0, 0.4723], ["N", 0.1667, 0.1667, 0.4723], ["N", 0.3333, 0.5, 0.4723], ["N", 0.5, 0.8333, 0.4723], ["N", 0.5, 0.3333, 0.4723], ["N", 0.6667, 0.6667, 0.4723], ["N", 0.8333, 1.0, 0.4723], ["N", 0.6667, 0.1667, 0.4723], ["N", 0.8333, 0.5, 0.4723], ["N", 0.0, 0.8333, 0.4723], ["N", 1.0, 0.3333, 0.4723], ["Ga", 0.1667, 0.6667, 0.4307], ["Ga", 0.3333, 1.0, 0.4307], ["Ga", 0.1667, 0.1667, 0.4307], ["Ga", 0.3333, 0.5, 0.4307], ["Ga", 0.5, 0.8333, 0.4307], ["Ga", 0.5, 0.3333, 0.4307], ["Ga", 0.6667, 0.6667, 0.4307], ["Ga", 0.8333, 1.0, 0.4307], ["Ga", 0.6667, 0.1667, 0.4307], ["Ga", 0.8333, 0.5, 0.4307], ["Ga", 0.0, 0.8333, 0.4307], ["Ga", 1.0, 0.3333, 0.4307], ["N", 0.0, 0.5, 0.4171], ["N", 0.1667, 0.8333, 0.4171], ["N", 0.0, 0.0, 0.4171], ["N", 0.1667, 0.3333, 0.4171], ["N", 0.3333, 0.6667, 0.4171], ["N", 0.3333, 0.1667, 0.4171], ["N", 0.5, 0.5, 0.4171], ["N", 0.6667, 0.8333, 0.4171], ["N", 0.5, 0.0, 0.4171], ["N", 0.6667, 0.3333, 0.4171], ["N", 0.8333, 0.6667, 0.4171], ["N", 0.8333, 0.1667, 0.4171], ["Ga", 0.0, 0.5, 0.3755], ["Ga", 0.1667, 0.8333, 0.3755], ["Ga", 0.0, 0.0, 0.3755], ["Ga", 0.1667, 0.3333, 0.3755], ["Ga", 0.3333, 0.6667, 0.3755], ["Ga", 0.3333, 0.1667, 0.3755], ["Ga", 0.5, 0.5, 0.3755], ["Ga", 0.6667, 0.8333, 0.3755], ["Ga", 0.5, 0.0, 0.3755], ["Ga", 0.6667, 0.3333, 0.3755], ["Ga", 0.8333, 0.6667, 0.3755], ["Ga", 0.8333, 0.1667, 0.3755], ["N", 0.1667, 0.6667, 0.3619], ["N", 0.3333, 1.0, 0.3619], ["N", 0.1667, 0.1667, 0.3619], ["N", 0.3333, 0.5, 0.3619], ["N", 0.5, 0.8333, 0.3619], ["N", 0.5, 0.3333, 0.3619], ["N", 0.6667, 0.6667, 0.3619], ["N", 0.8333, 1.0, 0.3619], ["N", 0.6667, 0.1667, 0.3619], ["N", 0.8333, 0.5, 0.3619], ["N", 0.0, 0.8333, 0.3619], ["N", 1.0, 0.3333, 0.3619], ["H", 0.3333, 1.0, 0.3402], ["H", 0.1667, 0.1667, 0.3402], ["H", 0.3333, 0.5, 0.3402], ["H", 0.5, 0.8333, 0.3402], ["H", 0.6667, 0.6667, 0.3402], ["H", 0.6667, 0.1667, 0.3402], ["H", 0.8333, 0.5, 0.3402], ["H", 0.0, 0.8333, 0.3402], ["H", 1.0, 0.3333, 0.3402], ["Ga", 0.0008, 0.4994, 0.0011], ["Ga", 0.1655, 0.8319, 0.9995], ["Ga", 0.9998, 0.9977, 0.9993], ["Ga", 0.1692, 0.335, 0.0016], ["Ga", 0.336, 0.6702, 0.0001], ["Ga", 0.3313, 0.1654, 0.9978], ["Ga", 0.5017, 0.4984, 0.0004], ["Ga", 0.6666, 0.8324, 0.001], ["Ga", 0.5006, 0.0022, 0.0003], ["Ga", 0.6647, 0.3294, 0.9994], ["Ga", 0.8323, 0.6659, 0.0009], ["Ga", 0.8377, 0.1708, 0.0008], ["N", 0.1677, 0.6675, 0.0135], ["N", 0.3323, 0.9983, 0.013], ["N", 0.1652, 0.1651, 0.0131], ["N", 0.3375, 0.5035, 0.0134], ["N", 0.5034, 0.8373, 0.0141], ["N", 0.4991, 0.3308, 0.0131], ["N", 0.6673, 0.6668, 0.0144], ["N", 0.8342, 0.0008, 0.0127], ["N", 0.6685, 0.1656, 0.014], ["N", 0.8315, 0.4985, 0.0129], ["N", 0.9996, 0.8315, 0.014], ["N", 0.0019, 0.3338, 0.0151], ["Ga", 0.167, 0.6673, 0.055], ["Ga", 0.333, 0.9999, 0.0546], ["Ga", 0.1666, 0.166, 0.0547], ["Ga", 0.3343, 0.5009, 0.0551], ["Ga", 0.5006, 0.8344, 0.0553], ["Ga", 0.4996, 0.3325, 0.0546], ["Ga", 0.6667, 0.6666, 0.0555], ["Ga", 0.8338, 0.0003, 0.0548], ["Ga", 0.6668, 0.1664, 0.0552], ["Ga", 0.8327, 0.4996, 0.0549], ["Ga", 0.0002, 0.8332, 0.0552], ["Ga", 0.0001, 0.3333, 0.0558], ["N", 0.0, 0.5, 0.0688], ["N", 0.1667, 0.8333, 0.0688], ["N", 0.0, 0.0, 0.0688], ["N", 0.1667, 0.3333, 0.0688], ["N", 0.3333, 0.6667, 0.0688], ["N", 0.3333, 0.1667, 0.0688], ["N", 0.5, 0.5, 0.0688], ["N", 0.6667, 0.8333, 0.0688], ["N", 0.5, 0.0, 0.0688], ["N", 0.6667, 0.3333, 0.0688], ["N", 0.8333, 0.6667, 0.0688], ["N", 0.8333, 0.1667, 0.0688], ["Ga", 0.0, 0.5, 0.1104], ["Ga", 0.1667, 0.8333, 0.1104], ["Ga", 0.0, 0.0, 0.1104], ["Ga", 0.1667, 0.3333, 0.1104], ["Ga", 0.3333, 0.6667, 0.1104], ["Ga", 0.3333, 0.1667, 0.1104], ["Ga", 0.5, 0.5, 0.1104], ["Ga", 0.6667, 0.8333, 0.1104], ["Ga", 0.5, 0.0, 0.1104], ["Ga", 0.6667, 0.3333, 0.1104], ["Ga", 0.8333, 0.6667, 0.1104], ["Ga", 0.8333, 0.1667, 0.1104], ["N", 0.1667, 0.6667, 0.124], ["N", 0.3333, 1.0, 0.124], ["N", 0.1667, 0.1667, 0.124], ["N", 0.3333, 0.5, 0.124], ["N", 0.5, 0.8333, 0.124], ["N", 0.5, 0.3333, 0.124], ["N", 0.6667, 0.6667, 0.124], ["N", 0.8333, 1.0, 0.124], ["N", 0.6667, 0.1667, 0.124], ["N", 0.8333, 0.5, 0.124], ["N", 0.0, 0.8333, 0.124], ["N", 1.0, 0.3333, 0.124], ["Ga", 0.1667, 0.6667, 0.1656], ["Ga", 0.3333, 1.0, 0.1656], ["Ga", 0.1667, 0.1667, 0.1656], ["Ga", 0.3333, 0.5, 0.1656], ["Ga", 0.5, 0.8333, 0.1656], ["Ga", 0.5, 0.3333, 0.1656], ["Ga", 0.6667, 0.6667, 0.1656], ["Ga", 0.8333, 1.0, 0.1656], ["Ga", 0.6667, 0.1667, 0.1656], ["Ga", 0.8333, 0.5, 0.1656], ["Ga", 0.0, 0.8333, 0.1656], ["Ga", 1.0, 0.3333, 0.1656], ["N", 0.0, 0.5, 0.1792], ["N", 0.1667, 0.8333, 0.1792], ["N", 0.0, 0.0, 0.1792], ["N", 0.1667, 0.3333, 0.1792], ["N", 0.3333, 0.6667, 0.1792], ["N", 0.3333, 0.1667, 0.1792], ["N", 0.5, 0.5, 0.1792], ["N", 0.6667, 0.8333, 0.1792], ["N", 0.5, 0.0, 0.1792], ["N", 0.6667, 0.3333, 0.1792], ["N", 0.8333, 0.6667, 0.1792], ["N", 0.8333, 0.1667, 0.1792], ["Ga", 0.0, 0.5, 0.2208], ["Ga", 0.1667, 0.8333, 0.2208], ["Ga", 0.0, 0.0, 0.2208], ["Ga", 0.1667, 0.3333, 0.2208], ["Ga", 0.3333, 0.6667, 0.2208], ["Ga", 0.3333, 0.1667, 0.2208], ["Ga", 0.5, 0.5, 0.2208], ["Ga", 0.6667, 0.8333, 0.2208], ["Ga", 0.5, 0.0, 0.2208], ["Ga", 0.6667, 0.3333, 0.2208], ["Ga", 0.8333, 0.6667, 0.2208], ["Ga", 0.8333, 0.1667, 0.2208], ["N", 0.1667, 0.6667, 0.2344], ["N", 0.3333, 1.0, 0.2344], ["N", 0.1667, 0.1667, 0.2344], ["N", 0.3333, 0.5, 0.2344], ["N", 0.5, 0.8333, 0.2344], ["N", 0.5, 0.3333, 0.2344], ["N", 0.6667, 0.6667, 0.2344], ["N", 0.8333, 1.0, 0.2344], ["N", 0.6667, 0.1667, 0.2344], ["N", 0.8333, 0.5, 0.2344], ["N", 0.0, 0.8333, 0.2344], ["N", 1.0, 0.3333, 0.2344], ["H", 0.3333, 1.0, 0.2561], ["H", 0.1667, 0.1667, 0.2561], ["H", 0.3333, 0.5, 0.2561], ["H", 0.5, 0.8333, 0.2561], ["H", 0.6667, 0.6667, 0.2561], ["H", 0.6667, 0.1667, 0.2561], ["H", 0.8333, 0.5, 0.2561], ["H", 0.0, 0.8333, 0.2561], ["H", 1.0, 0.3333, 0.2561], ["O", 0.1869, 0.3283, 0.6327], ["O", 0.9062, 0.1145, 0.8323], ["O", 0.3445, 0.9773, 0.6802], ["Ta", 0.4819, 0.1424, 0.6613], ["O", 0.6869, 0.3847, 0.7686], ["Ta", 0.2219, 0.2063, 0.6533], ["O", 0.7649, 0.272, 0.814], ["O", 0.2505, 0.7646, 0.8217], ["O", 0.8162, 0.7769, 0.9123], ["O", 0.363, 0.7166, 0.9626], ["O", 0.5979, 0.4327, 0.716], ["O", 0.3407, 0.1575, 0.631], ["Ta", 0.6797, 0.3846, 0.8077], ["O", 0.9776, 0.8202, 0.6851], ["O", 0.3392, 0.7011, 0.6342], ["O", 0.9723, 0.2613, 0.7813], ["Ta", 0.3195, 0.3623, 0.8233], ["Ta", 0.1782, 0.4926, 0.6931], ["O", 0.5366, 0.5163, 0.9615], ["O", 0.8478, 0.5083, 0.6875], ["O", 0.0063, 0.4814, 0.9629], ["O", 0.5252, 0.4351, 0.8063], ["O", 0.9786, 0.955, 0.9611], ["O", 0.0357, 0.498, 0.8053], ["O", 0.6549, 0.2089, 0.6824], ["O", 0.4994, 0.4891, 0.637], ["O", 0.3565, 0.8641, 0.9136], ["O", 0.2254, 0.1691, 0.8124], ["Ta", 0.0368, 0.3618, 0.9399], ["O", 0.1086, 0.5029, 0.9097], ["O", 0.6521, 0.303, 0.6356], ["O", 0.1404, 0.4464, 0.7323], ["O", 0.9585, 0.1263, 0.7271], ["O", 0.5104, 0.0136, 0.9597], ["Ta", 0.0535, 0.6579, 0.8189], ["O", 0.9471, 0.4916, 0.6365], ["O", 0.3644, 0.2183, 0.8986], ["O", 0.6535, 0.8086, 0.961], ["O", 0.1329, 0.6494, 0.6794], ["O", 0.012, 0.6468, 0.8582], ["Lu", 0.4972, 0.4811, 0.6801], ["O", 0.8659, 0.633, 0.7436], ["O", 0.3754, 0.646, 0.8652], ["O", 0.9554, 0.954, 0.7929], ["O", 0.8547, 0.3311, 0.9152], ["O", 0.4635, 0.9956, 0.6342], ["Ta", 0.4795, 0.8441, 0.9349], ["O", 0.9799, 0.8832, 0.8466], ["Ta", 0.9962, 0.8282, 0.9378], ["O", 0.7186, 0.7088, 0.7796], ["Ta", 0.9571, 0.5033, 0.8909], ["O", 0.6631, 0.2927, 0.9614], ["O", 0.5731, 0.5126, 0.9026], ["O", 0.0469, 0.7696, 0.7887], ["O", 0.9887, 0.3595, 0.6818], ["O", 0.135, 0.8242, 0.9599], ["O", 0.8249, 0.5588, 0.8168], ["Lu", 0.3544, 0.054, 0.9277], ["O", 0.0191, 0.1929, 0.9175], ["O", 0.8302, 0.1943, 0.6357], ["O", 0.5659, 0.8067, 0.8136], ["O", 0.3867, 0.5474, 0.8075], ["Ta", 0.9462, 0.3013, 0.8232], ["O", 0.9776, 0.6694, 0.91], ["O", 0.1273, 0.987, 0.9131], ["O", 0.5666, 0.2913, 0.8452], ["O", 0.2687, 0.3937, 0.6831], ["O", 0.5285, 0.8977, 0.6775], ["Ta", 0.9698, 0.2825, 0.7428], ["O", 0.6712, 0.8271, 0.6323], ["Ta", 0.6617, 0.8492, 0.6702], ["O", 0.3454, 0.6666, 0.6914], ["O", 0.4112, 0.408, 0.8593], ["Ta", 0.7611, 0.4554, 0.7278], ["Ta", 0.6579, 0.6669, 0.9395], ["O", 0.7594, 0.4653, 0.8827], ["Ta", 0.7005, 0.1831, 0.9362], ["O", 0.4103, 0.2549, 0.6763], ["Lu", 0.8452, 0.7018, 0.872], ["Ta", 0.4163, 0.5354, 0.8899], ["Ta", 0.977, 0.6763, 0.662], ["Ta", 0.033, 0.0475, 0.8275], ["O", 0.6558, 0.0047, 0.9213], ["O", 0.5783, 0.2036, 0.9067], ["O", 0.512, 0.6954, 0.9159], ["Ta", 0.983, 0.9827, 0.7021], ["O", 0.6635, 0.662, 0.8461], ["O", 0.1525, 0.3569, 0.8287], ["O", 0.0659, 0.05, 0.6365], ["O", 0.3193, 0.1507, 0.9601], ["O", 0.1517, 0.1202, 0.6909], ["O", 0.8553, 0.1982, 0.9607], ["Ta", 0.5586, 0.333, 0.8828], ["Ta", 0.1639, 0.1754, 0.9026], ["O", 0.8402, 0.9893, 0.6817], ["O", 0.634, 0.6964, 0.6899], ["Ta", 0.8225, 0.323, 0.6592], ["O", 0.4917, 0.9485, 0.8559], ["O", 0.167, 0.353, 0.963], ["Ta", 0.4207, 0.7924, 0.8379], ["O", 0.954, 0.3851, 0.8587], ["O", 0.8287, 0.3195, 0.7328], ["O", 0.855, 0.6746, 0.6352], ["O", 0.1251, 0.1506, 0.8653], ["Ta", 0.5912, 0.647, 0.8103], ["O", 0.1493, 0.797, 0.6387], ["Ta", 0.3283, 0.8021, 0.6646], ["O", 0.9871, 0.9106, 0.7386], ["O", 0.2692, 0.3914, 0.9072], ["O", 0.8216, 0.6761, 0.9604], ["Ta", 0.912, 0.7928, 0.7692]]}, "definitions": "The barrier for holes is the channel's valence edge less the insulator's, and that for electrons is the insulator's conduction edge less the channel's. By our own rule, the glass's valence edge passes over one filled level for every 20 anions, which in oxides usually puts it 0.2 to 0.7 eV under the highest, and with nitrogen can put it further. Its conduction edge passes over up to as many empty levels that are spread over fewer than ten atoms.", "run_times": ["r²SCAN and HSE06 on the channel's crystal (4 atoms): 11 s on 16 vCPUs (Intel Xeon).", "melt, quench and vibrations of the glass with PET-MAD, 6 runs (102 atoms): 1,848 to 4,160 s each on 4 vCPUs (AMD EPYC).", "r²SCAN relaxation of the glass in the DFT code, 6 runs (102 atoms): 271 to 751 s each on 16 vCPUs (Intel Xeon).", "levels of the glass in the DFT code, once with HSE06 and twice with dielectric-dependent PBE0, 6 runs (102 atoms): 366 to 1,119 s each on 16 vCPUs (Intel Xeon).", "melt and quench of the insulator on the channel with PET-MAD, 10 runs (279 atoms): 1,160 to 2,276 s each on 16 vCPUs (AMD EPYC).", "r²SCAN relaxation of the stack in the DFT code, 10 runs (369 atoms): 397 to 1,451 s each on 16 vCPUs (Intel Xeon)."]}